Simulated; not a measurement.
{"property": "hyperfine couplings of a paramagnetic defect, as ESR and ENDOR would see them", "host": "silicon", "formula": "Si", "defect": "Se on a site of Si next to Sn on a site of Si", "symbol": "Se_Si–Sn_Si", "charge": 1, "spin_S": "1/2", "method": "Every coupling is calculated by DFT, and not measured, in the plane-wave PAW program VASP 6.6.1 (a patched build), with the tensors as in Szász, Hornos, Marsman and Gali (Phys. Rev. B 88, 075202). Each is under its method's name: the screened hybrid HSE06; DD-PBE0, an unscreened hybrid with a share of 1/ε∞ = 0.089 of exact exchange (with ε∞ from HSE06 in our DFT code); the meta-GGA r²SCAN; or the GGA PBEsol. With less exact exchange a trapped carrier tends to spread further. The cell has 216 sites, on r²SCAN's lattice from our DFT code, with the Γ point alone, a cutoff of 400 eV and the PAW files Se_GW, Si_GW and Sn_d_GW. The starting structure and the spin came from an earlier search over sites, shapes and spins, in r²SCAN and HSE06 in our DFT code. HSE06 relaxed it at that spin, aiming at forces under 0.05 eV/Å. Each method was then made self-consistent at that one structure and spin, from HSE06's orbitals. To show the one k-point's error, which is probably smaller in the hybrids, PBEsol was also run on a 2×2×2 Monkhorst–Pack mesh. It leaves out the frozen core's polarisation at Se, Si and Sn. The calculation is scalar-relativistic, with no spin–orbit coupling, and so has no g shift and no orbital term. It has no vibrations either. Nuclear spins, moments and abundances are from EasySpin's table, after Stone (IAEA INDC(NDS)-0658 and 0650).", "lab_check": "For nuclei other than transition-metal guests' own, the method passed its check against 73 measured couplings of 45 centres: HSE06's median error in a coupling's size was 7%, with 65 within 30%. DD-PBE0's was 7%, r²SCAN's 10% and PBEsol's 19%. HSE06's median error in 16 measured quadrupole couplings' sizes was 8%, and 58 of 71 centres had the point group of their source's model. Signs weren't checked, and many of the measured values were read from abstracts or from others' tables. Another 8 measured centres have no finished calculation.", "known_error": "In tests in HSE06 on a few centres, the largest coupling of the atom with the most spin changed by up to 7% in a cell twice as large (5 centres, in SiC, AlN, Si₃N₄ and HfO₂), by up to 3% with a higher cutoff and finer grids (9 centres), and by under 1% when relaxed further (10). In the first two of those tests, weaker couplings changed by up to 11% and 6%. All of those were at the Γ point. For five more centres in smaller cells of InGaZnO₄, In₂O₃ and ZnO, three of them at a mean-value point, the higher cutoff and finer grids changed none by over 4%. In narrower gaps the spin reaches further, and the errors are larger: for Se⁺ in Si, in PBEsol, 512 sites on a mesh changed the nearest Si's coupling by about 20%, and a weaker one by over a factor of two. Each PAW file was tested on a few small radicals or free ions, against all-electron X2C in PySCF in the same functional, with the coupling's operator by our own code. Each isotope below has VASP's error in a for the worst test with s-like spin, and for the worst with pure p or d spin, whose a comes from polarisation alone, where there was such a test. Those errors are percentages of the all-electron HSE06 value, and a positive one lies on the side away from zero. With p or d spin, much of r²SCAN's and PBEsol's difference from HSE06 in a is this error in the core's treatment, so b and the atoms' spins compare the functionals more fairly. The field gradients weren't tested in that way. Quadrupole couplings of B, Zn, Ga, Ge and In may be somewhat off. Searching 61 defects again, with three times the random moves, found a lower state at 7 of their 183 stable charges (4%).", "definitions": "Couplings are for H = S·A·I, with the state's whole spin S, and include the sign of the isotope's magnetic moment. The isotropic part a is the contact term. The axial part b is half of the dipolar principal value of largest size, so an axial tensor has a + 2b along its axis and a − b across it. At g = 2, 28.0 MHz splits a line by 1 mT. Vzz is the electric field gradient's principal value of largest size, and η is |Vxx − Vyy|/|Vzz|. In the methods other than HSE06, b and Vzz are from the principal values whose axes lie nearest to HSE06's. An atom's spin is the net spin, in electrons, of all the space that is nearer to it than to any other atom, so a vacancy's is shared among its neighbours. The parts by angular momentum are those within its PAW sphere, which misses much of a diffuse orbital and can take in some of a neighbour's. Places are in Å from the defect's middle. They and the axes are in the Cartesian frame of the primitive cell below. A small v is a vacancy.", "notes": ["In HSE06 17% of the net spin lies on the half of the cell's atoms that are furthest from the defect and from its main spins, so its couplings probably depend on the cell's size."], "structure_in_HSE06": {"in_words": "One Se lies on a 4-fold site of Si, with 3 Si at 2.51 Å and 1 Sn at 2.71 Å. One Sn lies on a 4-fold site of Si, with 3 Si at 2.52 Å and 1 Se at 2.71 Å. Those two atoms are 2.71 Å apart.", "atoms_as_element_x_y_z_spin": ["Se -0.78 -0.78 0.78 0.03", "Sn 0.78 0.78 -0.78 0.06", "Si -2.15 0.80 2.15 0.12", "Si -2.15 -2.15 -0.80 0.12", "Si 0.81 -2.16 2.16 0.12", "Si 2.16 2.16 0.82 0.01", "Si 2.16 -0.82 -2.16 0.01", "Si -0.82 2.16 -2.16 0.01"]}, "spin_on_all_atoms_by_element": {"HSE06": {"Se": 0.03, "Si": 0.91, "Sn": 0.06}, "DD-PBE0": {"Se": 0.03, "Si": 0.91, "Sn": 0.06}, "r²SCAN": {"Se": 0.02, "Si": 0.92, "Sn": 0.06}, "PBEsol": {"Se": 0.04, "Si": 0.91, "Sn": 0.05}, "PBEsol on the mesh": {"Se": 0.04, "Si": 0.9, "Sn": 0.06}}, "isotopes": {"⁷⁷Se": {"I": "1/2", "γ/2π_MHz/T": 8.157, "natural_abundance_percent": 7.63, "tests_on_radicals": {"with s-like spin": {"all_electron_a_in_HSE06_MHz": 1098, "VASP's_error_percent": {"HSE06": 2, "r²SCAN": -3, "PBEsol": 5}}, "with pure p spin": {"all_electron_a_in_HSE06_MHz": -26.3, "VASP's_error_percent": {"HSE06": 36, "r²SCAN": 220, "PBEsol": -86}}, "VASP's_error_in_b_in_HSE06_percent": 2}}, "¹¹⁹Sn": {"I": "1/2", "γ/2π_MHz/T": -15.966, "natural_abundance_percent": 8.59, "tests_on_radicals": {"with s-like spin": {"all_electron_a_in_HSE06_MHz": -4108, "VASP's_error_percent": {"HSE06": -2, "r²SCAN": -3, "PBEsol": 4}}, "with pure p spin": {"all_electron_a_in_HSE06_MHz": -1134, "VASP's_error_percent": {"HSE06": -9, "r²SCAN": -22, "PBEsol": 8}}, "VASP's_error_in_b_in_HSE06_percent": 0}}, "²⁹Si": {"I": "1/2", "γ/2π_MHz/T": -8.465, "natural_abundance_percent": 4.6832, "tests_on_radicals": {"with s-like spin": {"all_electron_a_in_HSE06_MHz": -416, "VASP's_error_percent": {"HSE06": 1, "r²SCAN": -5, "PBEsol": 2}}, "with pure p spin": {"all_electron_a_in_HSE06_MHz": -145, "VASP's_error_percent": {"HSE06": 3, "r²SCAN": -15, "PBEsol": 8}}, "VASP's_error_in_b_in_HSE06_percent": -1}}}, "about_the_shells": "No symmetry was imposed on the runs. The approximate point group has those of the crystal's operations that keep the nearby atoms within 0.07 Å (0.2 Å in a flexible network, if its bonds match), and the main spins and their couplings within 15%, in HSE06 or on a mesh if one was run. Spins and tensors are averaged over it, since the supercell and its k-point often have less symmetry than the defect. Where they split like nuclei by more than that, the group found is too low. A shell is the nuclei of one element that lie about as far from the defect's middle and whose principal values match within about 5% of the largest, by symmetry or by chance. Its values are their mean, and its place, neighbours and axis are those of one of them. Only the defect's own atoms, those with the most spin and the most strongly coupled are given, and none that lies nearly as close to the defect's image in the next cell. The values are for one frozen structure, whose spin can be gathered on fewer atoms than ESR finds. A real centre that hops or tunnels between like distortions shows their average, and one on another of the host's sites may differ.", "approximate_point_group": "C3v", "shells": [{"nucleus": "⁷⁷Se", "count": 1, "role": "the defect's own", "place_Å": "-0.78 -0.78 0.78", "from_the_nearest_atom_with_the_most_spin_Å": 2.51, "neighbours": "3 Si at 2.51 Å and 1 Sn at 2.71 Å", "spin_on_each_atom": {"HSE06": 0.03, "DD-PBE0": 0.034, "r²SCAN": 0.023, "PBEsol": 0.038, "PBEsol on the mesh": 0.041}, "spin_in_its_sphere_in_HSE06": {"s": 0.048, "p": -0.025, "d": 0.001}, "isotropic_a_MHz": {"HSE06": 1662, "DD-PBE0": 1513, "r²SCAN": 1538, "PBEsol": 1295, "PBEsol on the mesh": 1322}, "axial_b_MHz": {"HSE06": 7.68, "DD-PBE0": 5.38, "r²SCAN": 9.37, "PBEsol": 2.76, "PBEsol on the mesh": 3.0}, "principal_values_in_HSE06_MHz": [1678, 1655, 1655], "axis_of_b_in_HSE06": "0.58 0.58 -0.58"}, {"nucleus": "¹¹⁹Sn", "count": 1, "role": "the defect's own", "place_Å": "0.78 0.78 -0.78", "from_the_nearest_atom_with_the_most_spin_Å": 4.15, "neighbours": "3 Si at 2.52 Å and 1 Se at 2.71 Å", "spin_on_each_atom": {"HSE06": 0.059, "DD-PBE0": 0.057, "r²SCAN": 0.055, "PBEsol": 0.054, "PBEsol on the mesh": 0.055}, "spin_in_its_sphere_in_HSE06": {"s": 0.001, "p": 0.029}, "axial_b_MHz": {"HSE06": -49.2, "DD-PBE0": -48.9, "r²SCAN": -45.8, "PBEsol": -47.1, "PBEsol on the mesh": -47.8}, "principal_values_in_HSE06_MHz": [-101, 46.8, 46.8], "axis_of_b_in_HSE06": "0.58 0.58 -0.58"}, {"nucleus": "²⁹Si", "count": 3, "role": "the one with the most spin in HSE06", "place_Å": "0.81 -2.16 2.16", "neighbours": "3 Si at 2.34 Å and 1 Se at 2.51 Å", "spin_on_each_atom": {"HSE06": 0.125, "DD-PBE0": 0.117, "r²SCAN": 0.128, "PBEsol": 0.1, "PBEsol on the mesh": 0.104}, "spin_in_its_sphere_in_HSE06": {"s": 0.004, "p": 0.043}, "isotropic_a_MHz": {"HSE06": -25.4, "DD-PBE0": -21.0, "r²SCAN": -36.3, "PBEsol": -17.0, "PBEsol on the mesh": -22.5}, "axial_b_MHz": {"HSE06": -13.7, "DD-PBE0": -13.1, "r²SCAN": -14.3, "PBEsol": -11.2, "PBEsol on the mesh": -11.7}, "principal_values_in_HSE06_MHz": [-52.9, -11.8, -11.6], "axis_of_b_in_HSE06": "0.59 -0.57 0.57"}, {"nucleus": "²⁹Si", "count": 6, "place_Å": "-0.67 4.78 6.13", "from_the_nearest_atom_with_the_most_spin_Å": 5.81, "neighbours": "4 Si at 2.36 Å", "spin_on_each_atom": {"HSE06": 0.007, "DD-PBE0": 0.007, "r²SCAN": 0.008, "PBEsol": 0.007, "PBEsol on the mesh": 0.008}, "spin_in_its_sphere_in_HSE06": {"s": 0.002, "p": 0.002}, "isotropic_a_MHz": {"HSE06": -16.2, "DD-PBE0": -16.1, "r²SCAN": -16.3, "PBEsol": -16.8, "PBEsol on the mesh": -13.4}, "axial_b_MHz": {"HSE06": -0.5, "DD-PBE0": -0.49, "r²SCAN": -0.54, "PBEsol": -0.42, "PBEsol on the mesh": -0.56}, "principal_values_in_HSE06_MHz": [-17.2, -15.8, -15.6], "axis_of_b_in_HSE06": "0.71 0.49 0.50"}, {"nucleus": "²⁹Si", "count": 6, "place_Å": "-2.04 -4.77 -3.42", "from_the_nearest_atom_with_the_most_spin_Å": 3.7, "neighbours": "4 Si at 2.35 to 2.36 Å", "spin_on_each_atom": {"HSE06": 0.012, "DD-PBE0": 0.012, "r²SCAN": 0.012, "PBEsol": 0.012, "PBEsol on the mesh": 0.011}, "spin_in_its_sphere_in_HSE06": {"s": 0.001, "p": 0.001, "d": 0.001}, "isotropic_a_MHz": {"HSE06": -13.7, "DD-PBE0": -12.8, "r²SCAN": -13.6, "PBEsol": -11.3, "PBEsol on the mesh": -9.58}, "axial_b_MHz": {"HSE06": -0.77, "DD-PBE0": -0.73, "r²SCAN": -0.8, "PBEsol": -0.64, "PBEsol on the mesh": -0.56}, "principal_values_in_HSE06_MHz": [-15.2, -13.3, -12.4], "axis_of_b_in_HSE06": "0.89 0.28 0.36"}, {"nucleus": "²⁹Si", "count": 3, "place_Å": "-6.13 -6.13 0.68", "from_the_nearest_atom_with_the_most_spin_Å": 5.81, "neighbours": "4 Si at 2.35 to 2.36 Å", "spin_on_each_atom": {"HSE06": 0.005, "DD-PBE0": 0.005, "r²SCAN": 0.005, "PBEsol": 0.005, "PBEsol on the mesh": 0.006}, "spin_in_its_sphere_in_HSE06": {"s": 0.002, "p": 0.001}, "isotropic_a_MHz": {"HSE06": -14.0, "DD-PBE0": -14.2, "r²SCAN": -14.1, "PBEsol": -15.4, "PBEsol on the mesh": -12.0}, "axial_b_MHz": {"HSE06": -0.36, "DD-PBE0": -0.36, "r²SCAN": -0.39, "PBEsol": -0.36, "PBEsol on the mesh": -0.41}, "principal_values_in_HSE06_MHz": [-14.7, -13.6, -13.6], "axis_of_b_in_HSE06": "0.59 0.59 -0.55"}, {"nucleus": "²⁹Si", "count": 3, "place_Å": "-0.68 4.79 -4.79", "from_the_nearest_atom_with_the_most_spin_Å": 8.15, "neighbours": "4 Si at 2.35 to 2.36 Å", "spin_on_each_atom": {"HSE06": 0.003, "DD-PBE0": 0.003, "r²SCAN": 0.003, "PBEsol": 0.004, "PBEsol on the mesh": 0.004}, "spin_in_its_sphere_in_HSE06": {"s": 0.001, "p": 0.001}, "isotropic_a_MHz": {"PBEsol": -10.9, "PBEsol on the mesh": -8.45}, "axial_b_MHz": {"HSE06": -0.2, "DD-PBE0": -0.2, "r²SCAN": -0.21, "PBEsol": -0.19, "PBEsol on the mesh": -0.28}, "principal_values_in_HSE06_MHz": [-9.57, -8.98, -8.95], "axis_of_b_in_HSE06": "0.63 -0.55 0.55"}, {"nucleus": "²⁹Si", "count": 3, "place_Å": "-4.77 0.69 -0.69", "from_the_nearest_atom_with_the_most_spin_Å": 3.87, "neighbours": "4 Si at 2.35 to 2.36 Å", "spin_on_each_atom": {"HSE06": 0.007, "DD-PBE0": 0.007, "r²SCAN": 0.008, "PBEsol": 0.007, "PBEsol on the mesh": 0.008}, "spin_in_its_sphere_in_HSE06": {"s": 0.001, "p": 0.001}, "isotropic_a_MHz": {"HSE06": -7.79, "DD-PBE0": -6.99, "r²SCAN": -8.43, "PBEsol": -5.7, "PBEsol on the mesh": -6.69}, "axial_b_MHz": {"HSE06": -0.59, "DD-PBE0": -0.57, "r²SCAN": -0.69, "PBEsol": -0.52, "PBEsol on the mesh": -0.58}, "principal_values_in_HSE06_MHz": [-8.97, -7.32, -7.09], "axis_of_b_in_HSE06": "0.78 0.44 -0.44"}], "agreement_between_methods": {"about": "Each is against HSE06. The overlap is 1 − Σ|s − s′|/Σ(|s| + |s′|) over all atoms, and is 1 where their spins are the same. The counts and the mean are over the shells above that have a principal value of 5 MHz or more in HSE06, and the mean is of the changes' sizes, in the principal value whose axis lies nearest to that of HSE06's largest.", "DD-PBE0": {"overlap_of_the_atoms'_spins": 0.97, "shells_with_the_same_sign_of_a": "7 of 8", "same_strongest_shell": true, "mean_change_in_the_largest_principal_value_percent": 6}, "r²SCAN": {"overlap_of_the_atoms'_spins": 0.97, "shells_with_the_same_sign_of_a": "7 of 8", "same_strongest_shell": true, "mean_change_in_the_largest_principal_value_percent": 13}, "PBEsol": {"overlap_of_the_atoms'_spins": 0.92, "shells_with_the_same_sign_of_a": "8 of 8", "same_strongest_shell": true, "mean_change_in_the_largest_principal_value_percent": 16}}, "host_crystal": {"space_group": "Fd-3m", "primitive_cell_Å": ["0.0000 2.7221 -2.7221", "-2.7221 -2.7221 0.0000", "0.0000 2.7221 2.7221"], "supercell_matrix": [[-3, -6, -3], [-3, 0, 3], [-3, 0, -3]], "nearest_image_Å": 16.3}, "run_times": ["a rough start in PBEsol or PBEsol+U, an HSE06 relaxation, and the couplings in HSE06 and then in the three other methods, and in PBEsol on a mesh, in VASP (216 atoms): 12,818 s on 32 vCPUs (Intel Xeon)."]}